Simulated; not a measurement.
{"formula": "Fe3Co4", "space_group": "R3m", "property": "magnetic moments under pressure", "method": {"name": "r²SCAN, from cells of slightly less and more volume with the shape and atoms relaxed, at 0 K", "program": "dft", "known_error": "In our tests of r²SCAN on three strongly magnetic metals, the net moment's fall with pressure was within 12% of the measured one in two of them, but three times too small in YFe₂, and in 29 crystals whose d ln m/d ln V was 1 or more, another meta-GGA found no magnetic order in half, and typically differed by a factor of two in the rest."}, "notes": ["The remaining notes are on the crystal's structure and ground state.", "r²SCAN puts the magnetic metals Cr, Fe and Co too low in energy beside many of their compounds, so one that has been made can seem unstable, most of all where that element is among its competing phases.", "r²SCAN can give a metal moments that are too large, or that the real one lacks, and can choose the wrong order."], "caution": "The crystal's structure or ground state is in some doubt; see the notes after the results.", "structure": {"cell": {"a": 3.998, "c": 17.175}, "sites": [["Fe", "3a", 0, 0, 0], ["Fe", "3a", 0, 0, 0.1455], ["Fe", "3a", 0, 0, 0.4288], ["Co", "3a", 0, 0, 0.2866], ["Co", "3a", 0, 0, 0.5712], ["Co", "3a", 0, 0, 0.7144], ["Co", "3a", 0, 0, 0.8584]], "relaxed_in": "r²SCAN", "starting_structure": "a calculated one from the Alexandria database"}, "values": {"log_moment_slope_with_log_volume": 0.46, "hydrostatic_bulk_modulus_GPa": 193}, "ground_state": {"method": "r²SCAN", "program": "dft", "energy_above_hull_meV_per_atom": 74, "magnetic_order": "ferromagnetic"}, "notes_on_the_results": {"notes": ["With 2% less and more volume (steps of 0.02 in ln V), and the shape and atoms relaxed, in the same magnetic order, the pressure changes by +4.09 and −3.65 GPa, which is a bulk modulus of 193 GPa. Each 1% of volume changes a by 0.32% and c by 0.35%.", "The integral of the spin density's size, which is 2.55 μB per atom, changes by −0.89% when squeezed and by +0.96% when stretched, so d ln m/d ln V is 0.46. The net moment changes by −0.123 and +0.140 μB per formula unit.", "The remaining notes are on the crystal's structure and ground state.", "The crystal lies 74 meV per atom above another structure of this formula, one from Alexandria in space group I4/mmm."]}, "run_times": {"this_property": ["r²SCAN relaxation in a fixed cell, 5 runs (7 atoms, 1,323 k-points, spin-polarised): from 20 s (2 steps) to 1.7 min (3 steps) on 16 vCPUs, summing to 3.6 min."]}}